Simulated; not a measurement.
{"formula": "AuGaS2", "space_group": "Cc", "property": "point defect", "of": {"defect": "Ga on S's site", "site": ["S", "4a", 0.1691, 0.38, 0.1793]}, "method": {"name": "HSE06 supercell at one k-point, with the atoms held where r²SCAN left them after a search in PBEsol, and corrected for its size", "program": "VASP 6.6.1, with our DFT code for the band gap and the permittivities, and pydefect 0.10.1 for the correction"}, "notes": ["Only the nearest neighbours are listed, so longer bonds may be left out.", "The remaining notes are on the crystal's structure and ground state.", "The gap in r²SCAN is typically 20 to 30% too narrow, by our tests.", "With spin–orbit coupling a gap in r²SCAN is usually too narrow, so it needn't be nearer the real one than the gap without."], "caution": "Some of these results are doubtful; see the notes after them.", "structure": {"cell": {"a": 8.648, "b": 8.611, "c": 6.265, "beta": 131.18}, "sites": [["Au", "4a", 0, 0.0125, 0], ["Ga", "4a", 0.0865, 0.3797, 0.4597], ["S", "4a", 0.1691, 0.38, 0.1793], ["S", "4a", 0.2568, 0.1706, 0.7707]], "relaxed_in": "r²SCAN", "starting_structure": "a calculated one from the Alexandria database"}, "values": {"host_band_gap_eV": 2.15, "stable_charges": [1, 0, -1, -2, -3], "further_charges_may_be_stable": true, "transition_levels": [{"charges": "+1/0", "above_valence_band_eV": 0.81, "below_conduction_band_eV": 1.34}, {"charges": "0/-1", "above_valence_band_eV": 0.96, "below_conduction_band_eV": 1.18}, {"charges": "-1/-2", "above_valence_band_eV": 2.02, "below_conduction_band_eV": 0.12}, {"charges": "-2/-3", "above_valence_band_eV": 2.04, "below_conduction_band_eV": 0.11}]}, "ground_state": {"method": "r²SCAN", "program": "our DFT code", "energy_above_hull_meV_per_atom": 34, "magnetic_order": "none"}, "notes_on_the_results": {"notes": ["Charges from +3 to −3 were calculated, in a supercell of 48 atoms whose images lie 10.6 Å apart. There, at one mean-value k-point, away from Γ, VASP relaxed 26 defect structures with PBEsol, and then, with r²SCAN, the best at each charge that the defect held. A relaxation stops, often at its first step in the second functional, once it is predicted to gain under 4 meV more in the first or 8 meV in the second, and that gain is counted. One that runs out of steps may have up to 50 meV left. The size correction (after Kumagai and Oba) uses a static permittivity of 8.5 to 10.8 by axis. Of two sites it is on the one that is lowest at a charge of −3, by 0.36 eV in PBEsol. Its other charges were started only there, and on another site its levels may differ.", "VASP then ran HSE06 on seven of the defect's structures and on the perfect cell, with the atoms held. Those are the states that were stable in r²SCAN or might become so, and the hybrid hasn't tested any other charge. The valence-band top is the perfect cell's highest level, moved by r²SCAN's step from its k-point to the true top, and the gap of 2.1 eV is HSE06's by our DFT code. These values leave out spin–orbit coupling, which narrows the ground state's gap by 0.15 eV.", "As the Fermi level rises through the gap, the defect's charge seems to go from +1 to 0, then −1, then −2, then −3. (+1/0) lies 0.81 eV above the valence-band top and 1.34 eV below the conduction-band bottom. (0/−1) lies 0.96 eV above the valence-band top and 1.18 eV below the conduction-band bottom. (−1/−2) lies 2.02 eV above the valence-band top and 0.12 eV below the conduction-band bottom. (−2/−3) lies 2.04 eV above the valence-band top and 0.11 eV below the conduction-band bottom.", "Counting from the valence-band top, the study from r²SCAN's energies, in the same gap, has (+1/0) at 0.74 eV; (0/−1) at 0.97 eV; (−1/−2) at 1.93 eV; (−2/−3) at 1.97 eV.", "At a charge of −3, it has 2 Au at 2.43 Å and 2 Ga at 2.45 Å, where S had 2 Ga at 2.29 to 2.32 Å and 1 Au at 2.35 Å, and lies 0.7 Å off the site. At a charge of −2, with one unpaired electron and 56% of the atoms' spin on three Ga and one Au, it has 2 Au at 2.42 to 2.46 Å and 2 Ga at 2.54 to 2.73 Å, where S had 2 Ga at 2.29 to 2.32 Å and 1 Au at 2.35 Å, and lies 1.0 Å off the site. At a charge of −1, it has 2 Au at 2.44 to 2.50 Å, 1 Ga at 2.66 Å and 1 S at 2.94 Å, where S had 2 Ga at 2.29 to 2.32 Å and 1 Au at 2.35 Å (of which 1 Ga is now 3.04 Å away), and lies 1.2 Å off the site, and one Ga atom has moved 0.7 Å off its site. At a charge of 0, with one unpaired electron and 45% of the atoms' spin on two Ga, it has 2 Au at 2.44 to 2.53 Å, 1 Ga at 2.61 Å and 1 S at 2.89 Å, where S had 2 Ga at 2.29 to 2.32 Å and 1 Au at 2.35 Å (of which 1 Ga is now 3.24 Å away), and lies 1.1 Å off the site. At a charge of +1, it has 2 Au at 2.42 to 2.53 Å, 1 Ga at 2.68 Å and 1 S at 2.72 Å, where S had 2 Ga at 2.29 to 2.32 Å and 1 Au at 2.35 Å (of which 1 Ga is now 3.27 Å away), and lies 1.0 Å off the site.", "That near the conduction-band bottom, and at so high a charge, (−1/−2) and (−2/−3) may not lie in the gap at all, given the error of the correction for the cell's size.", "The study in r²SCAN has these doubts, which the hybrid hasn't tested. A separate search, for the crystal's doping limits, found this defect lower, with a formation energy at the valence-band top of 4.48 eV at a charge of −1, though perhaps on another site. So a stable charge or a level may be missing or wrong here.", "The charges 0 and −2 are stable by 0.07 eV at most, which is within this method's error, so they may not all be stable.", "The remaining notes are on the crystal's structure and ground state.", "Learned potentials relaxed some other structures of this formula and put them higher, and DFT didn't calculate them, so one may still be lower."], "on_the_method": {"known_error": "This sort of defect wasn't checked systematically, but donors' levels deeper than 0.1 eV were 0.3 eV from measured ones on average, and anion vacancies' 0.5 eV."}}, "run_times": {"this_property": ["Our DFT code, r²SCAN single point (8 atoms, 60 k-points): 22 s on 4 vCPUs (Intel Xeon).", "Our DFT code, HSE06 single point with band energies (8 atoms, 60 k-points, bands at 4 k-points): 75 s on 16 vCPUs (Intel Xeon).", "Our DFT code, r²SCAN single point with band energies (8 atoms, 5×5×5 k-mesh, bands at 4 k-points): 6 s on 4 vCPUs (AMD EPYC).", "Our DFT code, r²SCAN DFPT Γ-point phonons, permittivity and Born charges with their ground state (8 atoms, 100 k-points, further k-points of its own for the field's response): 90 s on 16 vCPUs (Intel Xeon).", "pydefect, finite-size charge corrections, 38 runs: 2 to 3 s each on 4 vCPUs, summing to 83 s.", "Its runs, timed or not, include those on the perfect crystal, and the semilocal search for the defect's structures."]}}